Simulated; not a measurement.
{"formula": "Cs2UI5Cl", "space_group": "I4mm", "property": "refractive index and optical absorption", "method": {"name": "r²SCAN+U by independent particles, moved to HSE06's gap, without excitons, local fields, phonons or spin–orbit coupling", "program": "dft", "known_error": "We have no test on magnets, and in our tests on 54 other crystals with direct gaps over 1.2 eV, it missed the refractive index measured below the gap by 3% on average."}, "notes": ["Spin–orbit coupling, which is left out, splits a partly filled f shell, and may change the gap and this spectrum markedly.", "The onsets share the error of HSE06's gap. We have no test on such magnets, and in our tests on four magnetic dioxides of actinides HSE06 missed the measured gap by 0.3 eV on average.", "The remaining notes are on the crystal's structure and ground state.", "The ground state's moments on uranium are the spins alone, without the orbital moments that spin–orbit coupling brings. The real moments on uranium, and their order, may be quite different, or they may vanish.", "In our tests on UO₂, CeO₂ and CeF₃, the gap in r²SCAN+U was about 1 to 3 eV too narrow (against the measured gaps in Chen and Kaltsoyannis, J. Phys. Chem. C 126, 11426, 2022; Lukens et al., Chemical Science, 2023; and Itoh et al., Journal of Luminescence, 2009).", "With spin–orbit coupling a gap in r²SCAN+U is usually too narrow, so it needn't be nearer the real one than the gap without.", "r²SCAN+U can choose the wrong magnetic order, or give one to a crystal that really has none."], "caution": "Some of these results are doubtful; see the notes after them.", "structure": {"cell": {"a": 8.584, "c": 11.525}, "sites": [["Cs", "4b", 0, 0.5, 0], ["U", "2a", 0, 0, 0.2454], ["I", "2a", 0, 0, 0.5054], ["I", "8c", 0.2502, 0.2502, 0.2508], ["Cl", "2a", 0, 0, 0.0218]], "relaxed_in": "r²SCAN+U (U = 1 eV on uranium)", "starting_structure": "a calculated one from the Alexandria database"}, "values": {"refractive_index_at_long_wavelengths": 1.87, "electronic_permittivity": 3.51, "refractive_index_at_589_nm": 1.94, "refractive_index_at_589_nm_by_polarisation": {"across c": 1.95, "along c": 1.93}, "birefringence_at_long_wavelengths": 0.026, "birefringence_at_589_nm": 0.031, "abbe_number": null, "onset_of_direct_absorption_at_1_per_μm_eV": 2.78, "onset_above_band_gap_eV": 0.1, "onset_of_direct_absorption_at_10_per_μm_eV": 4.17, "direct_absorption_at_589_nm_per_μm": 0, "efficiency_of_an_ideal_solar_cell_0.5_μm_thick_by_direct_absorption_percent": 7.0}, "ground_state": {"method": "r²SCAN+U", "program": "dft", "energy_above_hull_meV_per_atom": 5, "magnetic_order": "antiferromagnetic", "kind_of_order_is_decided_in_this_method": false}, "notes_on_the_results": {"notes": ["Every transition is moved up by 1.09 eV, which makes the least direct gap 2.72 eV, as in HSE06. The band gap in HSE06 is 2.68 eV, and without phonons nothing is absorbed between the two.", "The transition across r²SCAN+U's least direct gap is weak: its Kane energy 2|p|²/m is 0.02 eV, as a mean over polarisations (0.03 across c and 0.00 along c). The first transition at that point whose mean Kane energy is 1 eV or more lies 1.86 eV higher.", "Some polarisation reaches 1 per μm at 2.72 eV, and at 3.10 eV all of them do, a spread of 0.38 eV. By axis, it is first reached at 2.73 eV across c and 2.79 eV along c. In between, the strongest absorption falls back to 1.4 per μm, at 2.80 eV.", "Up to 10 eV, the mean ε₂, smoothed by 0.1 eV, has peaks of 0.58 at 3.4 eV, 2.6 at 5.1 eV, 2.8 at 6.3 eV and 5.4 at 8.1 eV.", "The mean index rises by 0.0705 from 656 to 486 nm, for an Abbe number of 13.4, which doesn't count, since the crystal absorbs at or near those wavelengths.", "Sunlight (AM1.5G) offers 4.2 mA/cm² above the band gap of 2.68 eV, of which a film 500 nm thick on a mirror, with no reflection at its front, absorbs 3.2. With only the radiative loss of a perfect absorber with that gap, a film's efficiency would be 7.0%.", "In a magnet one shift for all transitions is crude, and those within an ion's own shell, which colour many such crystals, are missing. Its magnetic order, with its orbitals, has less symmetry than the given structure, and so adds to any difference between polarisations. Domains, or warmth, would average that part out. With uranium, spin–orbit coupling could lower the edge by anything from almost nothing to about 1.2 eV, and no value from this spectrum is corrected for that. If p, d or f levels of uranium and I form a band edge, spin–orbit coupling mixes them, which can brighten a weak or forbidden transition, though not one that parity forbids, and can shrink the spread between polarisations. r²SCAN+U misplaces the f levels of uranium, so the transitions from or to them are unreliable.", "The order of its spins splits polarisations that the given structure makes alike, so the spread of the onsets is unsure, and the birefringence may owe something to that order.", "The remaining notes are on the crystal's structure and ground state.", "The magnetic order is undecided, since the lowest states are too close to rank with confidence. The spins lie 8.3 Å or more apart and hardly couple, so they would be paramagnetic at all but the lowest temperatures.", "An order of the f orbitals strains the crystal by up to 0.8%, which is averaged out in the structure that is given."]}, "run_times": {"this_property": ["HSE06 single point with band energies, 2 runs (18 atoms, 8 k-points, bands at 5 k-points, spin-polarised): 10 to 13 min each on 32 vCPUs (Intel Xeon).", "PBEsol+U single point, 3 runs (18 atoms, 4 k-points, spin-polarised): 43 s to 7.0 min each on 4 vCPUs (Intel Xeon), summing to 8.7 min.", "PBEsol+U search for the lowest filling of the orbitals (18 atoms, 4 k-points, spin-polarised, light settings): 11 min on 4 vCPUs (Intel Xeon).", "r²SCAN+U single point with independent-particle optics, 2 runs (18 atoms, 54 k-points, spin-polarised): 2.9 min (1 k-point for the optics, 67 empty bands) and 57 min (162 empty bands, k·p interpolation between the k-points) on 16 vCPUs (Intel Xeon).", "Together these used 30 vCPU-hours."]}}